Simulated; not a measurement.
{"formula": "RbLiCeBr6", "space_group": "P-31c", "property": "electric field gradients and quadrupole couplings", "method": {"name": "r²SCAN+rVV10", "program": "dft", "known_error": "In our tests on 74 crystals, 83 quadrupole couplings of various elements lay typically 10% from the measured ones, and within 25% four times in five, though small ones can be far off."}, "notes": ["The gradients are for atoms at rest. Vzz is the tensor's principal value of largest size. A coupling is the size of eQVzz/h, for the isotope's tabulated quadrupole moment Q (Stone, IAEA, INDC(NDS)-0833, 2021).", "Spin–orbit coupling is left out, which can move the gradients at and beside Ce. In our tests it moved some heavy elements' by next to nothing, and Bi's in Bi₂Se₃ by over half.", "The remaining notes are on the crystal's structure and ground state.", "r²SCAN leaves the 4f electron of trivalent Ce at the Fermi level, which can make an insulator a metal. A partly filled 4f shell has several states in r²SCAN, and a calculation can end in one that is up to 0.1 eV per atom above the lowest.", "The gap of a halide in r²SCAN+rVV10 is typically 25 to 35% too narrow, by our tests."], "caution": "The crystal's structure or ground state is in some doubt; see the notes after the results.", "values": {"sites": {"Rb": {"Vzz_1e21_V_per_m2": -1.23, "asymmetry": 0.0, "isotope": "87Rb", "quadrupole_coupling_size_MHz": 3.98, "highest_NQR_line_MHz": 1.99}, "Li": {"Vzz_1e21_V_per_m2": -0.01, "asymmetry": 0.0, "isotope": "7Li", "quadrupole_coupling_size_MHz": 0.0094, "highest_NQR_line_MHz": 0.0047}, "Ce": {"Vzz_1e21_V_per_m2": -0.71, "asymmetry": 0.0}, "Br": {"Vzz_1e21_V_per_m2": 7.81, "asymmetry": 0.52, "Vzz_axis": "towards a neighbouring Ce", "isotope": "79Br", "quadrupole_coupling_size_MHz": 58.3, "highest_NQR_line_MHz": 30.4}}}, "structure": {"cell": {"a": 7.118, "c": 14.715}, "sites": [["Rb", "2b", 0, 0, 0], ["Li", "2c", "1/3", "2/3", 0.25], ["Ce", "2d", "2/3", "1/3", 0.25], ["Br", "12i", 0.0051, 0.3741, 0.141]], "relaxed_in": "r²SCAN+rVV10", "starting_structure": "a calculated one from the Alexandria database"}, "ground_state": {"method": "r²SCAN+rVV10", "program": "dft", "energy_above_hull_meV_per_atom": 32, "magnetic_order": "none"}, "notes_on_the_results": {"notes": ["By Löwdin's projections, Br's p orbital along the axis of Vzz holds 1.72 electrons, and the two across it 1.86 each on average. These counts move charge from anions to cations, so they compare only between sites with like neighbours, and to about 0.03 electron. In our tests an imbalance of under 0.2 electron followed the gradient poorly.", "The remaining notes are on the crystal's structure and ground state.", "Its Ce comes out tetravalent, with no moment, which is doubtful in a compound without N, O, F or Cl: in our tests Ce was trivalent in all 30 such compounds that had a gap and a measured structure, though most of their formulas ask for that. So the real crystal, if it exists, may have moments on Ce, and then a narrower gap or none, whatever the method's usual error."]}, "run_times": {"this_property": ["r²SCAN+rVV10 single point with electric field gradients (18 atoms, 75 k-points): 55 s on 16 vCPUs (Intel Xeon).", "r²SCAN+rVV10 single point (18 atoms, 75 k-points): 21 s on 16 vCPUs (AMD EPYC).", "Together these used 20 vCPU-minutes."]}}